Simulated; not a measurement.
{"formula": "SrCa4O5", "space_group": "C2/m", "property": "shifts of the vibrations at Γ with pressure", "method": {"name": "harmonic modes at Γ, from force constants by perturbation theory in r²SCAN, in cells with 2% less and more volume, with the shape and atoms relaxed", "program": "The DFT code, with our own scripts for the modes and their slopes", "known_error": "In our tests on 14 insulators without moments, half of 62 measured slopes, all under 10 cm⁻¹ per GPa, were met within 0.4, and nine in ten within 1.1."}, "notes": ["A Grüneisen parameter is −d ln ν/d ln V, and a slope is that times the frequency over the bulk modulus, both at zero pressure and 0 K.", "In our tests, two codes' Grüneisen parameters differed by up to 0.15 for lines above 170 cm⁻¹, and mostly by up to 0.4 for those from 90 to 150, and none under 90 was compared. For a line near 90 cm⁻¹ that pressure softens fast, they were −5.9 and −4.4.", "Polar modes are taken at their transverse frequencies.", "The cell's angles change too, so the axes' changes needn't add up to the volume's.", "The remaining notes are on the crystal's structure and ground state.", "The gap in r²SCAN is typically 20 to 30% too narrow, by our tests."], "values": {"highest_mode_slope_cm-1_per_GPa": 4.3, "highest_mode_gruneisen_parameter": 0.99, "least_gruneisen_parameter_of_modes_from_50_cm-1": 0.88, "modes": [{"frequency_cm-1": 132, "symmetry": "Au", "allowed_in": "infrared", "gruneisen_parameter": 0.9, "slope_cm-1_per_GPa": 1.1, "kinetic_energy_and_motion": "Sr 66%, Ca 25%"}, {"frequency_cm-1": 155, "symmetry": "Bu", "allowed_in": "infrared", "gruneisen_parameter": 1.6, "slope_cm-1_per_GPa": 2.2, "kinetic_energy_and_motion": "Sr 48%, Ca 45%"}, {"frequency_cm-1": 175, "symmetry": "Bg", "allowed_in": "Raman", "gruneisen_parameter": 1.23, "slope_cm-1_per_GPa": 1.9, "kinetic_energy_and_motion": "Ca 94%"}, {"frequency_cm-1": 178, "symmetry": "Au", "allowed_in": "infrared", "gruneisen_parameter": 1.8, "slope_cm-1_per_GPa": 2.9, "kinetic_energy_and_motion": "Ca 92%"}, {"frequency_cm-1": 180, "symmetry": "Bg", "allowed_in": "Raman", "gruneisen_parameter": 1.86, "slope_cm-1_per_GPa": 3.0, "kinetic_energy_and_motion": "Ca 97%"}, {"frequency_cm-1": 184, "symmetry": "Bu", "allowed_in": "infrared", "gruneisen_parameter": 1.38, "slope_cm-1_per_GPa": 2.3, "kinetic_energy_and_motion": "Sr 58%, Ca 38%"}, {"frequency_cm-1": 190, "symmetry": "Ag", "allowed_in": "Raman", "gruneisen_parameter": 2.08, "slope_cm-1_per_GPa": 3.6, "kinetic_energy_and_motion": "Ca 93%"}, {"frequency_cm-1": 216, "symmetry": "Ag", "allowed_in": "Raman", "gruneisen_parameter": 1.96, "slope_cm-1_per_GPa": 3.8, "kinetic_energy_and_motion": "Ca 97%"}, {"frequency_cm-1": 231, "symmetry": "Bu", "allowed_in": "infrared", "gruneisen_parameter": 2.95, "slope_cm-1_per_GPa": 6.2, "kinetic_energy_and_motion": "O 80%, Ca 17%; stretches Ca–O"}, {"frequency_cm-1": 245, "symmetry": "Au", "allowed_in": "infrared", "gruneisen_parameter": 2.92, "slope_cm-1_per_GPa": 6.5, "kinetic_energy_and_motion": "O 77%, Ca 23%; stretches Ca–O"}, {"frequency_cm-1": 251, "symmetry": "Bu", "allowed_in": "infrared", "gruneisen_parameter": 2.24, "slope_cm-1_per_GPa": 5.1, "kinetic_energy_and_motion": "O 50%, Ca 41%; stretches Ca–O"}, {"frequency_cm-1": 263, "symmetry": "Bg", "allowed_in": "Raman", "gruneisen_parameter": 2.51, "slope_cm-1_per_GPa": 6.0, "kinetic_energy_and_motion": "O 93%; stretches Ca–O"}, {"frequency_cm-1": 268, "symmetry": "Bu", "allowed_in": "infrared", "gruneisen_parameter": 2.08, "slope_cm-1_per_GPa": 5.1, "kinetic_energy_and_motion": "Ca 58%, O 35%; stretches Ca–O"}, {"frequency_cm-1": 269, "symmetry": "Ag", "allowed_in": "Raman", "gruneisen_parameter": 1.74, "slope_cm-1_per_GPa": 4.2, "kinetic_energy_and_motion": "Ca 64%, O 36%"}, {"frequency_cm-1": 291, "symmetry": "Ag", "allowed_in": "Raman", "gruneisen_parameter": 1.63, "slope_cm-1_per_GPa": 4.3, "kinetic_energy_and_motion": "O 77%, Ca 23%; stretches Ca–O"}, {"frequency_cm-1": 291, "symmetry": "Bu", "allowed_in": "infrared", "gruneisen_parameter": 1.55, "slope_cm-1_per_GPa": 4.1, "kinetic_energy_and_motion": "Ca 59%, O 24%, Sr 17%"}, {"frequency_cm-1": 293, "symmetry": "Au", "allowed_in": "infrared", "gruneisen_parameter": 2.09, "slope_cm-1_per_GPa": 5.5, "kinetic_energy_and_motion": "O 97%; stretches Ca–O"}, {"frequency_cm-1": 314, "symmetry": "Au", "allowed_in": "infrared", "gruneisen_parameter": 1.88, "slope_cm-1_per_GPa": 5.4, "kinetic_energy_and_motion": "O 89%"}, {"frequency_cm-1": 320, "symmetry": "Bu", "allowed_in": "infrared", "gruneisen_parameter": 1.73, "slope_cm-1_per_GPa": 5.0, "kinetic_energy_and_motion": "O 80%, Ca 19%; stretches Ca–O"}, {"frequency_cm-1": 331, "symmetry": "Ag", "allowed_in": "Raman", "gruneisen_parameter": 1.82, "slope_cm-1_per_GPa": 5.5, "kinetic_energy_and_motion": "Ca 58%, O 42%; stretches Ca–O"}, {"frequency_cm-1": 337, "symmetry": "Bg", "allowed_in": "Raman", "gruneisen_parameter": 1.73, "slope_cm-1_per_GPa": 5.3, "kinetic_energy_and_motion": "O 97%"}, {"frequency_cm-1": 337, "symmetry": "Bu", "allowed_in": "infrared", "gruneisen_parameter": 1.31, "slope_cm-1_per_GPa": 4.0, "kinetic_energy_and_motion": "O 89%"}, {"frequency_cm-1": 340, "symmetry": "Ag", "allowed_in": "Raman", "gruneisen_parameter": 0.88, "slope_cm-1_per_GPa": 2.7, "kinetic_energy_and_motion": "O 51%, Ca 49%"}, {"frequency_cm-1": 438, "symmetry": "Bu", "allowed_in": "infrared", "gruneisen_parameter": 1.12, "slope_cm-1_per_GPa": 4.4, "kinetic_energy_and_motion": "O 97%; stretches Ca–O"}, {"frequency_cm-1": 438, "symmetry": "Ag", "allowed_in": "Raman", "gruneisen_parameter": 1.09, "slope_cm-1_per_GPa": 4.3, "kinetic_energy_and_motion": "O 97%"}, {"frequency_cm-1": 456, "symmetry": "Bu", "allowed_in": "infrared", "gruneisen_parameter": 0.97, "slope_cm-1_per_GPa": 4.0, "kinetic_energy_and_motion": "O 86%; stretches Ca–O"}, {"frequency_cm-1": 477, "symmetry": "Ag", "allowed_in": "Raman", "gruneisen_parameter": 0.99, "slope_cm-1_per_GPa": 4.3, "kinetic_energy_and_motion": "O 88%"}], "bulk_modulus_GPa": 110, "percent_change_of_axes_for_1_percent_of_volume": {"a": 0.33, "b": 0.34, "c": 0.33}}, "structure": {"cell": {"a": 11.429, "b": 3.44, "c": 8.452, "beta": 119.49}, "sites": [["Sr", "2a", 0, 0, 0], ["Ca", "4i", 0.1979, 0, 0.7962], ["Ca", "4i", 0.399, 0, 0.5952], ["O", "2c", 0, 0, 0.5], ["O", "4i", 0.2039, 0, 0.3082], ["O", "4i", 0.3951, 0, 0.1074]], "relaxed_in": "r²SCAN", "starting_structure": "a calculated one from the Alexandria database"}, "ground_state": {"method": "r²SCAN", "program": "dft", "energy_above_hull_meV_per_atom": 20, "magnetic_order": "none"}, "notes_on_the_results": {"notes": ["A separate calculation of its harmonic spectrum, by frozen waves, found no imaginary mode at its own wavevectors."]}, "run_times": {"this_property": ["r²SCAN relaxation in a fixed cell, 7 runs (10 atoms, 288 k-points): from 6 s (3 steps) to 14 s (4 steps) on 16 vCPUs (AMD EPYC), summing to 67 s.", "r²SCAN DFPT Γ-point phonons with their ground state, 3 runs (10 atoms, 81 k-points): 9 to 14 s each on 16 vCPUs (AMD EPYC), summing to 35 s.", "Together these used 27 vCPU-minutes."]}}